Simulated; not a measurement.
{"formula": "Co2Fe3Nb(PO4)6", "space_group": "R3", "property": "magnetic ground state among collinear orders", "method": {"name": "r²SCAN+U (U = 2.3 eV on Co and 2.5 eV on Fe)", "program": "dft", "known_error": "On oxides and halides with a U in our tests, it told rightly whether a magnet has a net moment or is an antiferromagnet in 158 of 184, missed measured ordered moments by 0.3 μB on average, and gave an order to 10 of 11 that really have none. Its competing phases and elements may have used any of our builds. Put on one zero, their energies agreed within 0.13 meV per atom in nine of ten, but about one magnetic run in fifty ended in another state."}, "notes": ["The moments are spins alone, and a site's is that within a sphere whose radius is about 0.4 of its atom's shortest bond.", "A label such as Co1 counts that element's sites, in the structure's order.", "In our tests on oxides, the gap in r²SCAN with a U missed measured ones by 0.5 eV on average, and was about as often too wide as too narrow."], "caution": "Some of these results are doubtful; see the notes after them.", "values": {"magnetic_order": "ferrimagnetic", "kind_of_order_is_decided_in_this_method": false, "net_moment_μB_per_formula_unit": 1.0, "magnetisation_T": 0.026, "site_moments_μB": {"Co1": 2.67, "Co2": 2.68, "Fe1": 4.0, "Fe2": -4.02, "Fe3": -4.02, "O1": -0.08, "O4": -0.03, "O5": -0.07, "O6": 0.08, "O7": 0.06, "O8": -0.03}, "list_of_orders": [{"order": "the ground state's order (spins opposed in none of the Co1–Fe1 pairs at 2.94 Å, all of the Co2–Fe3 pairs at 2.94 Å, all of the Co2–Fe2 pairs at 2.98 Å and all of the Fe1–Fe2 pairs at 4.35 Å)", "energy_meV_per_magnetic_atom": -10.4}, {"order": "spins opposed in all of the Co1–Fe1 pairs at 2.94 Å, all of the Co2–Fe3 pairs at 2.94 Å, all of the Co2–Fe2 pairs at 2.98 Å and all of the Fe1–Fe2 pairs at 4.35 Å", "energy_meV_per_magnetic_atom": -10.1}, {"order": "spins opposed in none of the Co1–Fe1 pairs at 2.94 Å, none of the Co2–Fe3 pairs at 2.94 Å, none of the Co2–Fe2 pairs at 2.98 Å and all of the Fe1–Fe2 pairs at 4.35 Å", "energy_meV_per_magnetic_atom": -9.2}, {"order": "Co opposed to Fe (spins opposed in all of the Co1–Fe1 pairs at 2.94 Å, all of the Co2–Fe3 pairs at 2.94 Å, all of the Co2–Fe2 pairs at 2.98 Å and none of the Fe1–Fe2 pairs at 4.35 Å)", "energy_meV_per_magnetic_atom": -2.3}, {"order": "parallel spins", "energy_meV_per_magnetic_atom": 0}]}, "structure": {"cell": {"a": 8.597, "c": 20.653}, "sites": [["Co", "3a", 0, 0, -0.0009], ["Co", "3a", 0, 0, 0.4961], ["Fe", "3a", 0, 0, 0.1412], ["Fe", "3a", 0, 0, 0.3515], ["Fe", "3a", 0, 0, 0.639], ["Nb", "3a", 0, 0, 0.8518], ["P", "9b", 0.0043, 0.7095, 0.2457], ["P", "9b", 0.0341, 0.3669, 0.4093], ["O", "9b", 0.001, 0.803, 0.3072], ["O", "9b", 0.0109, 0.1944, 0.8035], ["O", "9b", 0.0104, 0.8307, 0.9185], ["O", "9b", 0.0207, 0.185, 0.4216], ["O", "9b", 0.1395, 0.4658, 0.3503], ["O", "9b", 0.144, 0.6794, 0.8517], ["O", "9b", 0.1667, 0.4861, 0.7378], ["O", "9b", 0.1693, 0.6864, 0.2374]], "relaxed_in": "r²SCAN+U (U = 2.3 eV on Co and 2.5 eV on Fe)", "starting_structure": "a calculated one from the Alexandria database"}, "ground_state": {"method": "r²SCAN+U", "program": "dft", "energy_above_hull_meV_per_atom": 27}, "notes_on_the_results": {"notes": ["By their coarse meshes of k-points, the list's energies can be several meV off.", "The magnetic order is undecided, since the lowest states are too close to rank with confidence. One of them has a net moment of 5.0 μB per formula unit, and the values are for another. Spins are opposed in all of the Co2–Fe3 pairs at 2.95 Å and in all of the Co2–Fe2 pairs at 2.99 Å.", "This is the lowest state found from 41 collinear starts. The list's distances and energies, per Co or Fe atom, are from rougher runs with fewer k-points, on the structure relaxed from parallel spins. With the two compared states relaxed and with the full k-points, this state lies 10.5 meV per Co or Fe atom below parallel spins. The list leaves out further states, from −9.0 up.", "The electrons with a U may settle in several states, and this is the lowest that a search found in this cell. The orbitals with a U have less symmetry than the starting structure, and the atoms were free to follow. A run that starts from free atoms' orbitals, with high parallel spins, ends instead in a metal. That lies 56 meV per atom above the lowest state that a search of the orbitals finds, with both on a starting guess that a learned potential had relaxed and DFT hadn't."]}}